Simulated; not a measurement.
{"formula": "As2S3", "space_group": "P-1", "property": "relaxed structure and formation energy", "method": {"name": "r²SCAN+rVV10", "program": "dft", "known_error": "On layered crystals in our tests, it missed measured formation enthalpies by 0.08 eV per atom and volumes by 1.9% on average. Its competing phases and elements may have used one too. Put on one zero, their energies agreed within 0.13 meV per atom in nine of ten, but about one magnetic run in fifty ended in another state."}, "notes": ["The hull is built from a list of measured and predicted phases of these elements, in the same method. Most of those were relaxed by a learned potential and then loosely by DFT, which in a few left the potential's cell as it was.", "A label such as As1 counts that element's sites, in the structure's order.", "The formation energy is relative to grey As and orthorhombic S₈.", "A real form can lie above another if it is made at high pressure or temperature. DFT can also misrank two forms, as r²SCAN puts rutile above anatase, and hcp Co above bcc.", "The gap in r²SCAN+rVV10 is typically 20 to 30% too narrow, by our tests."], "caution": "Some of these results are doubtful; see the notes after them.", "structure": {"cell": {"a": 5.759, "b": 8.807, "c": 10.266, "alpha": 77.9, "beta": 76.19, "gamma": 89.85}, "sites": [["As", "2i", 0.0648, 0.1369, 0.3318], ["As", "2i", 0.1881, 0.8271, 0.1626], ["As", "2i", 0.3766, 0.6764, 0.8339], ["As", "2i", 0.3911, 0.3616, 0.6723], ["S", "2i", 0.0543, 0.2759, 0.6262], ["S", "2i", 0.0985, 0.0804, 0.1213], ["S", "2i", 0.2475, 0.4236, 0.881], ["S", "2i", 0.2427, 0.3802, 0.2523], ["S", "2i", 0.311, 0.7761, 0.6228], ["S", "2i", 0.4986, 0.1182, 0.7556]], "relaxed_in": "r²SCAN+rVV10", "before_relaxation": {"source": "a measured one from the Crystallography Open Database", "space_group": "P-1", "cell": {"a": 5.758, "b": 8.717, "c": 10.268, "alpha": 78.15, "beta": 75.82, "gamma": 89.86}, "sites": [["As", "2i", 0.0648, 0.1362, 0.3314], ["As", "2i", 0.1894, 0.8247, 0.1628], ["As", "2i", 0.3739, 0.6787, 0.8335], ["As", "2i", 0.3911, 0.3624, 0.6722], ["S", "2i", 0.0557, 0.2746, 0.6259], ["S", "2i", 0.0993, 0.08, 0.1213], ["S", "2i", 0.2432, 0.4242, 0.8806], ["S", "2i", 0.2452, 0.3808, 0.2519], ["S", "2i", 0.3108, 0.7748, 0.6229], ["S", "2i", 0.4994, 0.1175, 0.7554]]}}, "values": {"formation_energy_eV_per_atom": -0.166, "energy_above_hull_meV_per_atom": 6, "cohesive_energy_eV_per_atom": 3.24, "band_gap_eV": 2.03, "gap_is_direct": false, "least_direct_gap_eV": 2.25, "density_g_per_cm3": 3.31, "volume_Å3_per_atom": 24.69, "magnetic_order": "none", "dimensions_of_bonding": 2, "is_polar": false, "nearest_neighbours_Å": {"As–S": 2.26}, "neighbours": {"As1, As2, As3 and As4": "3 S at 2.26 to 2.28 Å [AsS₃ trigonal pyramid]", "S1, S2, S3, S4, S5 and S6": "2 As at 2.26 to 2.28 Å (101 to 104° apart)"}, "lowest_mixture_of_other_formulas": [{"formula": "As4S5", "space_group": "P2_1/m", "share_of_atoms": 0.6, "formation_energy_eV_per_atom": -0.159, "structure_is_from": "the Materials Project"}, {"formula": "AsS2", "space_group": "P2_1", "share_of_atoms": 0.4, "formation_energy_eV_per_atom": -0.125, "structure_is_from": "the Materials Project"}], "energy_above_that_mixture_meV_per_atom": -21}, "measured": ["Measured at an unlisted temperature: a = 5.758 Å, b = 8.717 Å, c = 10.268 Å, α = 78.15°, β = 75.82° and γ = 89.86° (Kampf et al., Mineralogical Magazine, 2011; COD 9015549). The relaxed volume is 1.1% larger. In the measured cell, the relaxed fractional coordinates put every atom within 0.03 Å of its measured place.", "Measured on As2S3 (phase not stated): band gap 2.44 eV.", "Measured on As2S3 (phase not stated): cohesive energy 3.32 eV per atom (heats of formation).", "Measured on As2S3 (phase not stated): density 3.46 g/cm³.", "Measured on As2S3 (orpiment, P21/c): density 3.5 g/cm³ (specific gravity).", "Measured on As2S3 (orpiment, P21/c): density 3.5 g/cm³.", "Measured on As2S3 (P21/c): formation enthalpy -92 kJ/mol (with the value derived for the crystal, at 298 K, by fluorine combustion calorimetry).", "Measured on As2S3 (orpiment, P21/c): formation enthalpy -96.2 kJ/mol (298.15 K).", "Measured on As2S3 (P21/c): formation enthalpy -91.61 kJ/mol (298 K, fluorine bomb calorimetry).", "Measured on As2S3 (amorphous): optical gap 2.3 eV (approximate one-photon absorption edge).", "Measured on As2S3 (amorphous, glass): optical gap 2.39 eV (approximate).", "Measured on As2S3 (phase not stated): smallest direct gap 2.9 eV (single crystal, 10 K, strong direct-transition edge, optical absorption).", "Measured on As2S3 (phase not stated): smallest direct gap 2.9 eV (single crystal, optical absorption and reflectivity).", "Measured: volume 24.42 Å³/atom (diffraction)."], "notes_on_the_results": {"notes": ["DFT reaches this structure both by itself and after a learned potential has taken the relaxation's first steps. No distortion of lower symmetry was looked for, except any that an order of spins or orbitals brings, so the crystal may be unstable against one.", "Through its 3 S, each As shares corners with 3 As (As–S–As 101 to 104°).", "The strongest bonds, judged by their lengths, form layers, and the shortest contact between those is S–S at 3.44 Å.", "The crystal lies 6 meV per atom above another structure of this formula, a measured one (COD 9008211) in space group P2_1/c. That structure has a formation energy of −0.172 eV per atom and 23.6 Å³ per atom, and is listed with 20 atoms in its primitive cell. On its own mesh of k-points, that structure's gap is 2.1 eV in r²SCAN+rVV10.", "No moments survive from a start with parallel spins.", "The band gap is indirect, from Γ to a point near k = (−0.36, 0.4, 0.02). The least direct gap lies at a point near k = (0.21, −0.12, 0). Here k is in the reciprocal axes of the conventional cell."]}, "run_times": {"relaxation_and_ground_state": ["r²SCAN+rVV10 single point, 2 runs (20 atoms, 24 k-points, spin-polarised): 10 s each on 16 vCPUs (AMD EPYC).", "r²SCAN+rVV10 relaxation, 4 runs (20 atoms): from 8 s (16 k-points, 4 steps) to 24 s (24 k-points, 11 steps) on 16 vCPUs, summing to 61 s.", "r²SCAN+rVV10 single point with band energies, 3 runs (20 atoms, 24 k-points): from 11 s (bands at 45 k-points) to 17 s (bands at 85 k-points) on 16 vCPUs (AMD EPYC), summing to 41 s.", "Together these used 33 vCPU-minutes."]}}